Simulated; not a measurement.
{"formula": "Be(OH)2", "space_group": "P2_12_12_1", "property": "dielectric response", "method": {"name": "r²SCAN perturbation theory, at 0 K", "program": "dft"}, "notes": ["Harmonic stretches of bonds to H lie several per cent above the real ones.", "Any group that turns in the real crystal, and would add to the static permittivity, is held here in one orientation.", "The indices and the reflectance, at normal incidence, hold well below the gap and above the vibrations, and the polarisability is by Clausius and Mossotti's relation. A single permittivity is a mean over directions, and the single index and the reflectance follow from the mean electronic permittivity. The principal indices are listed lowest first, and the birefringence is their spread.", "Tensors have x along a and y in the plane of a and b, and a Born tensor is that of the atom at its site's listed position, with a row for each direction of the field. An element's sites are numbered in the structure's order.", "The listed frequencies are harmonic, at Γ and transverse, with each degenerate set given once. Stability away from Γ wasn't calculated.", "The static permittivity is for a cell that keeps its shape, so it leaves out any part from a piezoelectric strain.", "The remaining notes are on the crystal's structure and ground state.", "The gap in r²SCAN is typically 20 to 30% too narrow, by our tests."], "values": {"static_permittivity": 4.6, "electronic_permittivity": 2.41, "ionic_permittivity": 2.2, "refractive_index": 1.55, "principal_refractive_indices": [1.547, 1.549, 1.558], "birefringence": 0.011, "reflectance_below_the_gap": 0.047, "electronic_polarisability_Å3_per_formula_unit": 2.77, "static_permittivity_tensor": [[4.56, 0, 0], [0, 4.18, 0], [0, 0, 5.07]], "electronic_permittivity_tensor": [[2.43, 0, 0], [0, 2.4, 0], [0, 0, 2.39]], "born_charges_e": [{"site": "Be", "mean": 1.77, "tensor": [[1.8, -0.02, -0.04], [0, 1.79, -0.05], [0.04, -0.01, 1.7]]}, {"site": "O1", "mean": -1.42, "tensor": [[-1.36, 0.06, 0.05], [0.07, -1.57, 0.18], [-0.04, 0.24, -1.34]]}, {"site": "O2", "mean": -1.42, "tensor": [[-1.59, -0.06, -0.17], [-0.08, -1.29, 0.1], [-0.21, 0.21, -1.4]]}, {"site": "H1", "mean": 0.54, "tensor": [[0.76, -0.02, -0.25], [-0.01, 0.34, 0.03], [-0.28, 0.04, 0.53]]}, {"site": "H2", "mean": 0.54, "tensor": [[0.39, -0.14, 0.09], [-0.11, 0.73, -0.22], [0.09, -0.25, 0.5]]}], "infrared_active_frequencies_cm-1": [231, 244, 253, 297, 300, 300, 355, 371, 382, 437, 458, 473, 555, 559, 597, 659, 671, 677, 735, 737, 744, 765, 771, 804, 813, 850, 903, 928, 934, 943, 1108, 1116, 1129, 1135, 1137, 1177, 3489, 3528, 3531, 3559, 3560, 3582], "permittivity_that_each_adds": [0.24, 0.07, 0.0, 0.06, 0.01, 0.01, 0.02, 0.0, 0.0, 0.27, 0.01, 0.0, 0.0, 0.01, 0.14, 0.0, 0.0, 0.06, 0.17, 0.04, 0.31, 0.03, 0.15, 0.05, 0.15, 0.02, 0.0, 0.0, 0.01, 0.08, 0.06, 0.08, 0.04, 0.03, 0.0, 0.0, 0.01, 0.01, 0.03, 0.0, 0.0, 0.01], "other_optical_frequencies_cm-1": [112, 172, 353, 370, 414, 462, 687, 710, 722, 762, 866, 1085, 1103, 3489, 3570], "highest_polar_longitudinal_frequency_cm-1": 3621}, "measured": ["Measured: refractive index 1.544 (behoite (β), mean or single listed index)."], "structure": {"cell": {"a": 4.506, "b": 4.632, "c": 6.964}, "sites": [["Be", "4a", 0.0373, 0.1992, 0.1265], ["O", "4a", 0.1573, 0.9059, 0.2274], ["O", "4a", 0.1811, 0.6099, 0.5513], ["H", "4a", 0.1443, 0.0781, 0.7822], ["H", "4a", 0.2277, 0.4067, 0.5701]], "relaxed_in": "r²SCAN", "starting_structure": "a measured one from the Crystallography Open Database"}, "ground_state": {"method": "r²SCAN", "program": "dft", "energy_above_hull_meV_per_atom": 0, "magnetic_order": "none"}, "notes_on_the_results": {"notes": ["Of the 2.20 that the ions add to the mean permittivity, 0.31 comes from the vibration at 744 cm⁻¹ (kinetic energy 66% Be and 31% O), 0.27 from that at 437 cm⁻¹ (82% O and 13% Be) and 0.24 from that at 231 cm⁻¹ (94% O). The polar vibrations' mean frequency, weighted by what each adds and taken over inverse squares, is 455 cm⁻¹.", "The lowest optical vibration's kinetic energy is 86% O, and the highest one's 94% H."], "on_the_method": {"known_error": "In our tests against measurements, in r²SCAN, electronic permittivities of main-group and closed-shell compounds were typically 4% too high (65 crystals), and static ones under 20 were 4% off (85, mostly measured at room temperature), but no tested crystal was molecular or hydrogen-bonded."}}, "run_times": {"this_property": ["r²SCAN DFPT Γ-point phonons, permittivity and Born charges with their ground state (20 atoms, 72 k-points, further k-points of its own for the field's response): 14 s on 16 vCPUs (AMD EPYC)."]}}